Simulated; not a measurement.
{"formula": "TaNbIr2Ge2", "space_group": "Pm", "property": "band gap under pressure", "method": {"name": "r²SCAN, from cells of slightly less and more volume with the shape and atoms relaxed, at 0 K", "program": "dft", "known_error": "In our tests of r²SCAN on nine mostly stiff crystals without moments, the gap's dE/d ln V was on average 1.0 eV from the measured one and its dE/dP 7 meV per GPa, though a soft crystal's error per GPa can be many times that."}, "notes": ["The slopes leave out spin–orbit coupling, which can change them.", "The remaining notes are on the crystal's structure and ground state.", "In an intermetallic compound, boride, carbide or silicide of a transition metal, the gap in r²SCAN can be too wide as well as too narrow."], "caution": "Some of these results are doubtful; see the notes after them.", "structure": {"cell": {"a": 8.464, "b": 4.232, "c": 12.697, "beta": 109.47}, "sites": [["Ta", "1a", 0, 0, 0], ["Ta", "1a", 0.2501, 0, 0.5], ["Ta", "1a", 0.5001, 0, 0], ["Ta", "1b", 0.125, 0.5, 0.75], ["Nb", "1a", 0.75, 0, 0.5], ["Nb", "1b", 0.3751, 0.5, 0.25], ["Nb", "1b", 0.6251, 0.5, 0.75], ["Nb", "1b", 0.8751, 0.5, 0.25], ["Ir", "1a", 0.1876, 0, 0.8751], ["Ir", "1a", 0.4371, 0, 0.3751], ["Ir", "1a", 0.6878, 0, 0.8754], ["Ir", "1a", 0.9382, 0, 0.3753], ["Ir", "1b", 0.0623, 0.5, 0.1246], ["Ir", "1b", 0.312, 0.5, 0.6249], ["Ir", "1b", 0.5623, 0.5, 0.1244], ["Ir", "1b", 0.8132, 0.5, 0.6252], ["Ge", "1a", 0.1251, 0, 0.2501], ["Ge", "1a", 0.3749, 0, 0.75], ["Ge", "1a", 0.625, 0, 0.2498], ["Ge", "1a", 0.8753, 0, 0.75], ["Ge", "1b", 0.0004, 0.5, 0.5002], ["Ge", "1b", 0.25, 0.5, 0], ["Ge", "1b", 0.4997, 0.5, 0.4999], ["Ge", "1b", 0.7501, 0.5, 0]], "relaxed_in": "r²SCAN", "starting_structure": "a calculated one from the Open Quantum Materials Database"}, "values": {"gap_slope_with_pressure_meV_per_GPa": -3.0, "gap_slope_with_log_volume_eV": 0.63, "least_direct_gap_slope_with_log_volume_eV": 0.62, "hydrostatic_bulk_modulus_GPa": 211}, "ground_state": {"method": "r²SCAN", "program": "dft", "energy_above_hull_meV_per_atom": 0, "band_gap_eV": 0.94, "band_gap_with_spin_orbit_eV": 0.91, "magnetic_order": "none"}, "notes_on_the_results": {"notes": ["With 2% less and more volume (steps of 0.02 in ln V), and the shape and atoms relaxed, the pressure changes by +4.40 and −4.03 GPa, which is a bulk modulus of 211 GPa. Each 1% of volume changes a by 0.33%, b by 0.33% and c by 0.34%, and the angles too.", "The r²SCAN gap changes by −14 meV when squeezed and by +11 meV when stretched, so dE/d ln V is 0.63 eV and dE/dP is −3.0 meV per GPa.", "The least direct gap changes by −14 meV when squeezed and by +11 meV when stretched, so its dE/d ln V is 0.62 eV and its dE/dP is −2.9 meV per GPa.", "A slope of under 1 eV in the volume is within the method's error, so even its sign is unsure."]}, "run_times": {"this_property": ["r²SCAN relaxation in a fixed cell, 7 runs (24 atoms, 100 k-points): from 21 s (1 step) to 2.8 min (4 steps) on 16 vCPUs, summing to 11 min.", "r²SCAN single point with band energies, 3 runs (24 atoms, 60 k-points, bands at 30 k-points): 17 to 51 s each on 16 vCPUs, summing to 1.7 min.", "Together these used 3.4 vCPU-hours."]}}